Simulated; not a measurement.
{"property": "hyperfine couplings of a paramagnetic defect, as ESR and ENDOR would see them", "host": "β-Si₃N₄", "formula": "Si3N4", "defect": "a vacancy of N next to an interstitial H", "symbol": "v_N–H_i", "charge": -1, "spin_S": "1/2", "lies_on": "site 2 of N's 2 kinds (3 Si at a mean 1.74 Å in the crystal)", "method": "Every coupling is calculated by DFT, and not measured, in the plane-wave PAW program VASP 6.6.1 (a patched build), with the tensors as in Szász, Hornos, Marsman and Gali (Phys. Rev. B 88, 075202). Each is under its method's name: the screened hybrid HSE06; DD-PBE0, an unscreened hybrid with a share of 1/ε∞ = 0.248 of exact exchange (with ε∞ from r²SCAN in our DFT code); the meta-GGA r²SCAN; or the GGA PBEsol. With less exact exchange a trapped carrier tends to spread further. The cell has 168 sites, on r²SCAN's lattice from our DFT code, with the Γ point alone, a cutoff of 400 eV and the PAW files H, N and Si_GW. The starting structure and the spin came from an earlier search over sites, shapes and spins, in r²SCAN and HSE06 in our DFT code. HSE06 relaxed it at that spin, aiming at forces under 0.05 eV/Å. Each method was then made self-consistent at that one structure and spin, from HSE06's orbitals. The contact term includes VASP's perturbative term for the core's polarisation at N, which VASP finds with a GGA's potential in every method. It leaves out the frozen core's polarisation at Si. The calculation is scalar-relativistic, with no spin–orbit coupling, and so has no g shift and no orbital term. It has no vibrations either. Nuclear spins, moments and abundances are from EasySpin's table, after Stone (IAEA INDC(NDS)-0658 and 0650).", "lab_check": "For nuclei other than transition-metal guests' own, the method passed its check against 73 measured couplings of 45 centres: HSE06's median error in a coupling's size was 7%, with 65 within 30%. DD-PBE0's was 7%, r²SCAN's 10% and PBEsol's 19%. HSE06's median error in 16 measured quadrupole couplings' sizes was 8%, and 58 of 71 centres had the point group of their source's model. Signs weren't checked, and many of the measured values were read from abstracts or from others' tables. Another 8 measured centres have no finished calculation.", "known_error": "In tests in HSE06 on a few centres, the largest coupling of the atom with the most spin changed by up to 7% in a cell twice as large (5 centres, in SiC, AlN, Si₃N₄ and HfO₂), by up to 3% with a higher cutoff and finer grids (9 centres), and by under 1% when relaxed further (10). In the first two of those tests, weaker couplings changed by up to 11% and 6%. All of those were at the Γ point. For five more centres in smaller cells of InGaZnO₄, In₂O₃ and ZnO, three of them at a mean-value point, the higher cutoff and finer grids changed none by over 4%. In narrower gaps the spin reaches further, and the errors are larger: for Se⁺ in Si, in PBEsol, 512 sites on a mesh changed the nearest Si's coupling by about 20%, and a weaker one by over a factor of two. Each PAW file was tested on a few small radicals or free ions, against all-electron X2C in PySCF in the same functional, with the coupling's operator by our own code. Each isotope below has VASP's error in a for the worst test with s-like spin, and for the worst with pure p or d spin, whose a comes from polarisation alone, where there was such a test. Those errors are percentages of the all-electron HSE06 value, and a positive one lies on the side away from zero. With p or d spin, much of r²SCAN's and PBEsol's difference from HSE06 in a is this error in the core's treatment, so b and the atoms' spins compare the functionals more fairly. The field gradients weren't tested in that way. Quadrupole couplings of B, Zn, Ga, Ge and In may be somewhat off. Searching 61 defects again, with three times the random moves, found a lower state at 7 of their 183 stable charges (4%).", "definitions": "Couplings are for H = S·A·I, with the state's whole spin S, and include the sign of the isotope's magnetic moment. The isotropic part a is the contact term. The axial part b is half of the dipolar principal value of largest size, so an axial tensor has a + 2b along its axis and a − b across it. At g = 2, 28.0 MHz splits a line by 1 mT. Vzz is the electric field gradient's principal value of largest size, and η is |Vxx − Vyy|/|Vzz|. In the methods other than HSE06, b and Vzz are from the principal values whose axes lie nearest to HSE06's. An atom's spin is the net spin, in electrons, of all the space that is nearer to it than to any other atom, so a vacancy's is shared among its neighbours. The parts by angular momentum are those within its PAW sphere, which misses much of a diffuse orbital and can take in some of a neighbour's. Places are in Å from the defect's middle. They and the axes are in the Cartesian frame of the primitive cell below. A small v is a vacancy.", "notes": ["In the search this charge was never the lowest, at any Fermi level in the gap, so it would be seen only out of equilibrium, as after light or irradiation."], "structure_in_HSE06": {"in_words": "One H lies between the sites, with 2 Si at 1.58 to 1.71 Å. A 3-fold site of N is empty, 1.23 Å from the H.", "atoms_as_element_x_y_z_spin": ["H 0.02 -0.39 -0.48 0.09", "Si -0.67 0.81 1.80 0.13", "Si 1.36 -0.28 0.59 0.16", "Si -0.86 0.82 -0.98 0.29", "N -0.05 0.46 -2.52 0.00", "N -1.12 -2.34 -0.98 0.00", "N 1.33 -2.06 0.52 0.04", "N 2.25 0.27 -0.89 0.01", "Si 1.50 -0.27 -2.38 0.00"]}, "spin_on_all_atoms_by_element": {"HSE06": {"H": 0.09, "N": 0.27, "Si": 0.65}, "DD-PBE0": {"H": 0.09, "N": 0.27, "Si": 0.65}, "r²SCAN": {"H": 0.08, "N": 0.27, "Si": 0.65}, "PBEsol": {"H": 0.08, "N": 0.28, "Si": 0.63}}, "isotopes": {"¹H": {"I": "1/2", "γ/2π_MHz/T": 42.577, "natural_abundance_percent": 99.9885, "tests_on_radicals": {"with s-like spin": {"all_electron_a_in_HSE06_MHz": 1440, "VASP's_error_percent": {"HSE06": 0, "r²SCAN": 1, "PBEsol": 0}}}}, "²⁹Si": {"I": "1/2", "γ/2π_MHz/T": -8.465, "natural_abundance_percent": 4.6832, "tests_on_radicals": {"with s-like spin": {"all_electron_a_in_HSE06_MHz": -416, "VASP's_error_percent": {"HSE06": 1, "r²SCAN": -5, "PBEsol": 2}}, "with pure p spin": {"all_electron_a_in_HSE06_MHz": -145, "VASP's_error_percent": {"HSE06": 3, "r²SCAN": -15, "PBEsol": 8}}, "VASP's_error_in_b_in_HSE06_percent": -1}}, "¹⁴N": {"I": "1", "γ/2π_MHz/T": 3.078, "Q_barn": 0.02044, "natural_abundance_percent": 99.632, "tests_on_radicals": {"with s-like spin": {"all_electron_a_in_HSE06_MHz": 127, "VASP's_error_percent": {"HSE06": 2, "r²SCAN": 13, "PBEsol": 5}}, "with pure p spin": {"all_electron_a_in_HSE06_MHz": 26.2, "VASP's_error_percent": {"HSE06": 6, "r²SCAN": 67, "PBEsol": 22}}, "VASP's_error_in_b_in_HSE06_percent": 3}}}, "about_the_shells": "No symmetry was imposed on the runs. The approximate point group has those of the crystal's operations that keep the nearby atoms within 0.07 Å (0.2 Å in a flexible network, if its bonds match), and the main spins and their couplings within 15%, in HSE06 or on a mesh if one was run. Spins and tensors are averaged over it, since the supercell and its k-point often have less symmetry than the defect. Where they split like nuclei by more than that, the group found is too low. A shell is the nuclei of one element that lie about as far from the defect's middle and whose principal values match within about 5% of the largest, by symmetry or by chance. Its values are their mean, and its place, neighbours and axis are those of one of them. Only the defect's own atoms, those with the most spin and the most strongly coupled are given, and none that lies nearly as close to the defect's image in the next cell. The values are for one frozen structure, whose spin can be gathered on fewer atoms than ESR finds. A real centre that hops or tunnels between like distortions shows their average, and one on another of the host's sites may differ.", "approximate_point_group": "C1", "shells": [{"nucleus": "¹H", "count": 1, "role": "the defect's own", "place_Å": "0.02 -0.39 -0.48", "from_the_nearest_atom_with_the_most_spin_Å": 1.58, "neighbours": "2 Si at 1.58 to 1.71 Å", "spin_on_each_atom": {"HSE06": 0.085, "DD-PBE0": 0.085, "r²SCAN": 0.079, "PBEsol": 0.084}, "spin_in_its_sphere_in_HSE06": {"s": 0.006, "p": 0.004}, "isotropic_a_MHz": {"HSE06": 21.4, "DD-PBE0": 21.3, "r²SCAN": 19.1, "PBEsol": 22.1}, "axial_b_MHz": {"HSE06": -7.05, "DD-PBE0": -7.05, "r²SCAN": -7.2, "PBEsol": -6.66}, "principal_values_in_HSE06_MHz": [34.7, 22.2, 7.28]}, {"nucleus": "²⁹Si", "count": 1, "role": "the one with the most spin in HSE06", "place_Å": "-0.86 0.82 -0.98", "neighbours": "1 H at 1.58 Å and 3 N at 1.74 to 1.77 Å", "spin_on_each_atom": {"HSE06": 0.294, "DD-PBE0": 0.294, "r²SCAN": 0.297, "PBEsol": 0.272}, "spin_in_its_sphere_in_HSE06": {"s": 0.057, "p": 0.089, "d": 0.015}, "isotropic_a_MHz": {"HSE06": -525, "DD-PBE0": -525, "r²SCAN": -538, "PBEsol": -508}, "axial_b_MHz": {"HSE06": -32.1, "DD-PBE0": -32.1, "r²SCAN": -32.3, "PBEsol": -29.3}, "principal_values_in_HSE06_MHz": [-590, -495, -492], "axis_of_b_in_HSE06": "0.33 -0.04 0.94"}, {"nucleus": "²⁹Si", "count": 1, "place_Å": "1.36 -0.28 0.59", "from_the_nearest_atom_with_the_most_spin_Å": 2.93, "neighbours": "1 H at 1.71 Å and 3 N at 1.77 to 1.81 Å", "spin_on_each_atom": {"HSE06": 0.156, "DD-PBE0": 0.156, "r²SCAN": 0.158, "PBEsol": 0.149}, "spin_in_its_sphere_in_HSE06": {"s": 0.047, "p": 0.062, "d": 0.007}, "isotropic_a_MHz": {"HSE06": -439, "DD-PBE0": -439, "r²SCAN": -444, "PBEsol": -415}, "axial_b_MHz": {"HSE06": -21.1, "DD-PBE0": -21.2, "r²SCAN": -21.2, "PBEsol": -19.7}, "principal_values_in_HSE06_MHz": [-481, -420, -415], "axis_of_b_in_HSE06": "0.98 -0.15 -0.13"}, {"nucleus": "²⁹Si", "count": 1, "place_Å": "-0.67 0.81 1.80", "from_the_nearest_atom_with_the_most_spin_Å": 2.79, "neighbours": "3 N at 1.79 to 1.82 Å", "spin_on_each_atom": {"HSE06": 0.133, "DD-PBE0": 0.133, "r²SCAN": 0.13, "PBEsol": 0.135}, "spin_in_its_sphere_in_HSE06": {"s": -0.004, "p": 0.017, "d": 0.022}, "isotropic_a_MHz": {"HSE06": 46.1, "DD-PBE0": 46.7, "r²SCAN": 46.0, "PBEsol": 11.0}, "axial_b_MHz": {"HSE06": -11.6, "DD-PBE0": -11.6, "r²SCAN": -12.0, "PBEsol": -10.4}, "principal_values_in_HSE06_MHz": [61.4, 54.1, 22.9], "axis_of_b_in_HSE06": "0.31 -0.32 0.90"}, {"nucleus": "²⁹Si", "count": 1, "place_Å": "-1.07 3.52 -2.45", "from_the_nearest_atom_with_the_most_spin_Å": 3.08, "neighbours": "4 N at 1.73 to 1.74 Å", "spin_on_each_atom": {"HSE06": 0.015, "DD-PBE0": 0.015, "r²SCAN": 0.016, "PBEsol": 0.016}, "spin_in_its_sphere_in_HSE06": {"s": 0.005, "p": 0.007, "d": 0.002}, "isotropic_a_MHz": {"HSE06": -48.8, "DD-PBE0": -48.7, "r²SCAN": -51.9, "PBEsol": -52.8}, "axial_b_MHz": {"HSE06": -2.94, "DD-PBE0": -2.95, "r²SCAN": -3.04, "PBEsol": -2.85}, "principal_values_in_HSE06_MHz": [-54.7, -46.0, -45.8], "axis_of_b_in_HSE06": "-0.13 -0.39 0.91"}, {"nucleus": "¹⁴N", "count": 1, "place_Å": "-1.03 2.58 -1.00", "from_the_nearest_atom_with_the_most_spin_Å": 1.77, "neighbours": "3 Si at 1.73 to 1.77 Å", "spin_on_each_atom": {"HSE06": 0.065, "DD-PBE0": 0.065, "r²SCAN": 0.065, "PBEsol": 0.064}, "spin_in_its_sphere_in_HSE06": {"s": 0.012, "p": 0.03}, "isotropic_a_MHz": {"HSE06": 36.2, "DD-PBE0": 36.2, "r²SCAN": 38.4, "PBEsol": 34.0}, "core's_part_of_a_in_HSE06_MHz": -1.66, "axial_b_MHz": {"HSE06": 2.54, "DD-PBE0": 2.55, "r²SCAN": 2.58, "PBEsol": 2.45}, "principal_values_in_HSE06_MHz": [41.2, 33.8, 33.4], "axis_of_b_in_HSE06": "-0.42 0.79 -0.45", "quadrupole_coupling_eQVzz/h_MHz": {"HSE06": -2.22, "DD-PBE0": -2.22, "r²SCAN": -2.15, "PBEsol": -2.07}, "η_in_HSE06": 0.11}, {"nucleus": "²⁹Si", "count": 1, "place_Å": "2.72 -3.06 0.49", "from_the_nearest_atom_with_the_most_spin_Å": 5.48, "neighbours": "4 N at 1.71 to 1.74 Å", "spin_on_each_atom": {"HSE06": 0.011, "DD-PBE0": 0.011, "r²SCAN": 0.011, "PBEsol": 0.012}, "spin_in_its_sphere_in_HSE06": {"s": 0.004, "p": 0.005, "d": 0.001}, "isotropic_a_MHz": {"HSE06": -36.0, "DD-PBE0": -35.9, "r²SCAN": -38.7, "PBEsol": -41.3}, "axial_b_MHz": {"HSE06": -2.06, "DD-PBE0": -2.06, "r²SCAN": -2.15, "PBEsol": -2.09}, "principal_values_in_HSE06_MHz": [-40.1, -34.0, -33.9], "axis_of_b_in_HSE06": "0.94 -0.35 -0.01"}, {"nucleus": "¹⁴N", "count": 1, "place_Å": "1.33 -2.06 0.52", "from_the_nearest_atom_with_the_most_spin_Å": 3.91, "neighbours": "3 Si at 1.71 to 1.77 Å", "spin_on_each_atom": {"HSE06": 0.042, "DD-PBE0": 0.042, "r²SCAN": 0.043, "PBEsol": 0.044}, "spin_in_its_sphere_in_HSE06": {"s": 0.008, "p": 0.023}, "isotropic_a_MHz": {"HSE06": 24.5, "DD-PBE0": 24.5, "r²SCAN": 26.4, "PBEsol": 24.1}, "core's_part_of_a_in_HSE06_MHz": -1.33, "axial_b_MHz": {"HSE06": 1.91, "DD-PBE0": 1.92, "r²SCAN": 1.94, "PBEsol": 1.93}, "principal_values_in_HSE06_MHz": [28.3, 22.7, 22.5], "axis_of_b_in_HSE06": "-0.35 0.94 0.02", "quadrupole_coupling_eQVzz/h_MHz": {"HSE06": -2.49, "DD-PBE0": -2.5, "r²SCAN": -2.46, "PBEsol": -2.31}, "η_in_HSE06": 0.16}], "agreement_between_methods": {"about": "Each is against HSE06. The overlap is 1 − Σ|s − s′|/Σ(|s| + |s′|) over all atoms, and is 1 where their spins are the same. The counts and the mean are over the shells above that have a principal value of 5 MHz or more in HSE06, and the mean is of the changes' sizes, in the principal value whose axis lies nearest to that of HSE06's largest. DD-PBE0 has nearly HSE06's share of exact exchange in this host, so their agreement is little test.", "DD-PBE0": {"overlap_of_the_atoms'_spins": 1.0, "shells_with_the_same_sign_of_a": "8 of 8", "same_strongest_shell": true, "mean_change_in_the_largest_principal_value_percent": 0}, "r²SCAN": {"overlap_of_the_atoms'_spins": 0.99, "shells_with_the_same_sign_of_a": "8 of 8", "same_strongest_shell": true, "mean_change_in_the_largest_principal_value_percent": 4}, "PBEsol": {"overlap_of_the_atoms'_spins": 0.97, "shells_with_the_same_sign_of_a": "8 of 8", "same_strongest_shell": true, "mean_change_in_the_largest_principal_value_percent": 12}}, "host_crystal": {"space_group": "P6_3/m", "primitive_cell_Å": ["0.0000 0.0000 -2.9061", "3.8027 -6.5865 0.0000", "-7.6055 0.0000 0.0000"], "supercell_matrix": [[0, 2, 1], [0, 1, -1], [-4, -1, 0]], "nearest_image_Å": 13.2}, "run_times": ["a rough start in PBEsol or PBEsol+U, an HSE06 relaxation, and the couplings in HSE06 and then in the three other methods, in VASP (168 atoms): 3,163 s on 16 vCPUs (AMD EPYC)."]}